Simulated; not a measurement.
{"formula": "Ti8ZnC4", "space_group": "C2/m", "property": "relaxed structure and formation energy", "method": {"name": "r²SCAN", "program": "dft", "known_error": "On alloys and other crystals with few anions or none in our tests, it missed measured formation enthalpies by 0.05 eV per atom and volumes by 1.5% on average. Its competing phases and elements may have used any of our builds. Put on one zero, their energies agreed within 0.13 meV per atom in nine of ten, but about one magnetic run in fifty ended in another state."}, "notes": ["A learned potential took the relaxation's first steps, and DFT finished it. No distortion of lower symmetry was looked for, except any that an order of spins or orbitals brings, so the crystal may be unstable against one.", "The hull is built from a list of measured and predicted phases of these elements, in the same method. Most of those were relaxed by a learned potential and then loosely by DFT, which in a few left the potential's cell as it was.", "In our tests the cohesive energies of 22 transition metals missed by 0.4 eV per atom on average, and a compound carries its elements' errors in proportion.", "The states at the Fermi level are averaged over about 0.1 eV.", "A label such as Ti1 counts that element's sites, in the structure's order.", "The crystal's structure is within 0.1 Å of space group I4/m.", "The formation energy is relative to ω-Ti (lower in r²SCAN than its usual form), hcp Zn and graphite.", "Our list of phases has no other structure of this formula, so none was compared."], "values": {"formation_energy_eV_per_atom": -0.696, "energy_above_hull_meV_per_atom": 44, "cohesive_energy_eV_per_atom": 6.03, "band_gap_eV": 0.0, "states_at_fermi_level_per_eV_per_atom": 0.57, "unenhanced_sommerfeld_coefficient_mJ_per_K2_per_mol_of_atoms": 1.34, "density_g_per_cm3": 4.75, "volume_Å3_per_atom": 13.36, "magnetic_order": "none", "dimensions_of_bonding": 3, "is_polar": false, "nearest_neighbours_Å": {"Ti–C": 2.09, "Ti–Zn": 2.96}, "neighbours": {"Ti1 and Ti4": "3 C at 2.09 to 2.11 Å and 12 Ti at 2.86 to 3.47 Å", "Ti2 and Ti3": "3 C at 2.10 to 2.12 Å, 9 Ti at 2.86 to 3.11 Å and 2 Zn at 2.96 Å", "Zn": "8 Ti at 2.96 Å and 2 Zn at 3.11 Å", "C1 and C2": "6 Ti at 2.09 to 2.12 Å [CTi₆ octahedron, angles 85 to 95°]"}, "lowest_mixture_of_other_formulas": [{"formula": "Ti3C2", "space_group": "Fddd", "share_of_atoms": 0.577, "formation_energy_eV_per_atom": -0.903, "structure_is_from": "Alexandria"}, {"formula": "Ti3ZnC", "space_group": "Cmcm", "share_of_atoms": 0.385, "formation_energy_eV_per_atom": -0.571, "structure_is_by_analogy": true}, {"formula": "Ti", "share_of_atoms": 0.038}], "energy_above_that_mixture_meV_per_atom": 44}, "structure": {"cell": {"a": 14.93, "b": 3.112, "c": 10.547, "beta": 134.88}, "sites": [["Ti", "4i", 0.0428, 0, 0.7016], ["Ti", "4i", 0.3126, 0, 0.9597], ["Ti", "4i", 0.3521, 0, 0.6655], ["Ti", "4i", 0.3427, 0, 0.3855], ["Zn", "2a", 0, 0, 0], ["C", "4i", 0.154, 0, 0.4763], ["C", "4i", 0.3228, 0, 0.1685]], "relaxed_in": "r²SCAN", "before_relaxation": {"source": "a calculated one from the Alexandria database", "space_group": "C2/m", "cell": {"a": 14.89, "b": 3.118, "c": 10.36, "beta": 133.17}, "sites": [["Ti", "4i", 0.0423, 0, 0.7137], ["Ti", "4i", 0.3063, 0, 0.9477], ["Ti", "4i", 0.3457, 0, 0.6641], ["Ti", "4i", 0.3531, 0, 0.3961], ["Zn", "2a", 0, 0, 0], ["C", "4i", 0.1513, 0, 0.4705], ["C", "4i", 0.3264, 0, 0.1694]]}}, "notes_on_the_results": {"notes": ["Through their 3 C, Ti1 and Ti4 each share an edge with 1 Ti, and corners with 13 Ti (Ti–C–Ti 87 to 179°). Through their 3 C, Ti2 and Ti3 each share edges with 3 Ti, and corners with 9 Ti (Ti–C–Ti 91 to 179°). That count leaves out Zn.", "No lower state came from starting with parallel or opposed spins."]}, "run_times": {"relaxation_and_ground_state": ["The learned potential PET-MAD, first guess at the structure, which DFT may not use (13 atoms): 15 s on 4 vCPUs (AMD EPYC).", "r²SCAN single point, 2 runs (13 atoms): 12 s (192 k-points, light settings) and 26 s (81 k-points, spin-polarised) on 4 vCPUs (AMD EPYC).", "r²SCAN single point, 11 runs (13 atoms, 192 k-points, spin-polarised, light settings): 11 to 18 s each on 16 vCPUs (AMD EPYC), summing to 2.3 min.", "r²SCAN relaxation, 3 runs (13 atoms): from 10 s (240 k-points, 2 steps) to 20 s (576 k-points, 3 steps) on 16 vCPUs (AMD EPYC), summing to 49 s.", "r²SCAN single point with band energies (13 atoms, 300 k-points, bands at 354 k-points): 11 s on 16 vCPUs (AMD EPYC).", "Together these used 57 vCPU-minutes."]}}